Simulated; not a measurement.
{"formula": "Cs2SnP2Se6", "space_group": "P2_1/c", "property": "the gap in a hybrid that is tuned to an exact condition in this crystal", "method": {"name": "an optimally tuned hybrid, starting from the crystal as relaxed in r²SCAN+rVV10", "program": "Our DFT code; Quantum ESPRESSO 7.5 and the patched development version 8.0dev_s227 for the tuning; Wannier90 4.0.3", "run_in": "an optimally tuned hybrid with r²SCAN's spin–orbit coupling", "in_general": "It is a PBE-based variant of Wing et al.'s hybrid (arXiv:2012.03278). Exact exchange has a share 1/ε∞ at long range. At short range it is tuned until removing an electron from a valence Wannier function costs its level's depth. Elements beyond Ni bring spin–orbit coupling. On 16 simple solids' measured cells, ours missed measured gaps by 0.13 eV on average, 0.4 at worst, allowing for omitted zero-point motion. Quantum ESPRESSO gives the energies, Wannier90 the function, pydefect the images' term and our DFT code the bands. Our own scripts find the share and the function's level and spread, and take spin–orbit coupling and off-mesh edges from a simpler hybrid.", "caveats": ["With r²SCAN's permittivity in place of a hybrid's, this version's gaps lay 0.1 eV under the published method's on average in 16 solids, and 0.3 eV under at most."]}, "notes": ["The crystal as relaxed in r²SCAN+rVV10 was calculated, with no atom moved, in a hybrid based on PBE whose share of exact exchange changes smoothly with the distance between electrons, from one value to another, and is half-way at 1.3 Å. That distance, set by a range parameter of 0.2 per bohr, is held fixed. Quantum ESPRESSO and Wannier90 tuned the share, and our DFT code gave the bands.", "The share at short range was tuned on a Wannier function of the topmost isolated valence bands (12 per formula unit), the one whose mean level was highest in a first trial. Its centre is at Se, and its spread is 4.18 Å²."], "caution": "Some of these results are doubtful; see the notes after them.", "values": {"band_gap_by_the_optimally_tuned_hybrid_in_eV": 3.32, "excess_of_the_least_direct_gap_over_the_band_gap_by_the_optimally_tuned_hybrid_in_eV": null, "tuned_share_of_exact_exchange_at_short_range_in_%": 32.8, "spread_of_the_Wannier_function_that_it's_tuned_on_in_Å²": 4.18}, "structure": {"cell": {"a": 10.08, "b": 12.77, "c": 11.274, "beta": 94.26}, "sites": [["Cs", "4e", 0.1093, 0.1628, 0.1012], ["Cs", "4e", 0.3426, 0.6549, 0.8418], ["Sn", "4e", 0.2871, 0.0254, 0.7242], ["P", "4e", 0.0165, 0.0408, 0.4125], ["P", "4e", 0.4684, 0.5797, 0.4648], ["Se", "4e", -0.0038, 0.582, 0.7743], ["Se", "4e", 0.1532, 0.65, 0.1138], ["Se", "4e", 0.2073, 0.1163, 0.4279], ["Se", "4e", 0.2484, 0.564, 0.4421], ["Se", "4e", 0.4621, 0.1976, 0.91], ["Se", "4e", 0.4559, 0.0946, 0.2106]], "relaxed_in": "r²SCAN+rVV10", "starting_structure": "a measured one from the Crystallography Open Database"}, "notes_on_the_results": {"notes": ["At long range the share is 19.4%, the inverse of the electronic permittivity, which by perturbation theory in r²SCAN is 5.15, the mean of the principal values 4.49, 4.55 and 6.40.", "In exact theory, taking an electron out of the highest filled level costs just that level's depth. A solid's bands are too spread out to show whether a hybrid obeys this, so it is asked of the function. In a cell of 44 atoms, with 0.35 eV added for the hole's periodic images, taking the electron out cost 0.07 eV more than the depth at a share of 28%, and 0.02 eV less than the depth at a share of 34%. A straight line through those gives the tuned share, 32.8%. An error of a tenth in the images' term would move that by 2.2 points.", "Band gap in the tuned hybrid, with r²SCAN's change from spin–orbit coupling: 3.32 eV. Without the coupling the band gap is 3.33 eV, direct, at Γ.", "The hybrid's own run with the coupling didn't finish, so the change that the coupling makes is r²SCAN's. Where that change is large, the gap may be up to 0.2 eV too wide. Whether it is direct with the coupling isn't known."], "on_the_method": {"caveats": ["The hybrid's own run with the coupling didn't finish, so the change that the coupling makes is r²SCAN's. Where that change is large, the gap may be up to 0.2 eV too wide."]}}, "run_times": {"this_calculation": ["Our DFT code, r²SCAN DFPT permittivity and Born charges with their ground state (44 atoms, 16 k-points, further k-points of its own for the field's response): 2.3 min on 16 vCPUs (AMD EPYC).", "pydefect, image-charge correction: 3 s on 4 vCPUs (AMD EPYC).", "Our DFT code, PBE-based global hybrid single point with band energies (44 atoms, 4 k-points, bands at 7 k-points): 16 min on 32 vCPUs (AMD EPYC).", "Our DFT code, range-separated hybrid single point (44 atoms, 4 k-points): 6.0 min on 32 vCPUs (AMD EPYC).", "Our DFT code, r²SCAN+SOC single point with band energies (44 atoms, 4 k-points, with a search for the band edges over many further k-points): 66 s on 16 vCPUs (AMD EPYC).", "Our DFT code, check of an input that wasn't run, unfinished: 48 s on 32 vCPUs (AMD EPYC).", "Our DFT code, r²SCAN single point, 2 runs (44 atoms): 10 s (8 k-points) and 33 s (36 k-points) on 16 vCPUs (AMD EPYC).", "Our DFT code, r²SCAN single point with band energies, 3 runs (44 atoms, 8 k-points): from 29 s to 43 s (both of those: bands at 20 k-points) on 16 vCPUs (AMD EPYC), summing to 1.9 min."]}}